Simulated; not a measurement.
{"formula": "Nb2Fe2BiSb", "space_group": "Pm", "property": "magnetic ground state among collinear orders", "method": {"name": "r²SCAN", "program": "dft", "known_error": "On insulators without a U in our tests, it told rightly whether a magnet has a net moment or is an antiferromagnet in 124 of 135, missed measured ordered moments by 0.4 μB on average, and gave an order to 9 of 22 that really have none. Its competing phases and elements may have used any of our builds. Put on one zero, their energies agreed within 0.13 meV per atom in nine of ten, but about one magnetic run in fifty ended in another state."}, "notes": ["The values leave out spin–orbit coupling.", "r²SCAN puts the magnetic metals Cr, Fe and Co too low in energy beside many of their compounds, so one that has been made can seem unstable, most of all where that element is among its competing phases."], "caution": "Some of these results are doubtful; see the notes after them.", "structure": {"cell": {"a": 10.367, "b": 4.228, "c": 10.384, "beta": 109.52}, "sites": [["Nb", "1a", 0, 0, 0], ["Nb", "1a", 0.2452, 0, 0.7509], ["Nb", "1a", 0.4967, 0, 0.5037], ["Nb", "1a", 0.7462, 0, 0.2579], ["Nb", "1b", 0.1218, 0.5, 0.384], ["Nb", "1b", 0.3713, 0.5, 0.1277], ["Nb", "1b", 0.6201, 0.5, 0.876], ["Nb", "1b", 0.8742, 0.5, 0.6261], ["Fe", "1a", 0.0009, 0, 0.7515], ["Fe", "1a", 0.2442, 0, 0.5066], ["Fe", "1a", 0.5013, 0, 0.2576], ["Fe", "1a", 0.7464, 0, 0.0021], ["Fe", "1b", 0.124, 0.5, 0.1226], ["Fe", "1b", 0.3686, 0.5, 0.8741], ["Fe", "1b", 0.6169, 0.5, 0.624], ["Fe", "1b", 0.8726, 0.5, 0.3848], ["Bi", "1a", 0.2465, 0, 0.2547], ["Bi", "1a", 0.4966, 0, 0.0032], ["Bi", "1a", 0.7477, 0, 0.752], ["Bi", "1b", 0.8732, 0.5, 0.1294], ["Sb", "1a", 0.9965, 0, 0.5037], ["Sb", "1b", 0.1227, 0.5, 0.876], ["Sb", "1b", 0.3714, 0.5, 0.6283], ["Sb", "1b", 0.6211, 0.5, 0.3794]], "relaxed_in": "r²SCAN", "starting_structure": "a calculated one from the Open Quantum Materials Database"}, "values": {"magnetic_order": "none", "kind_of_order_is_decided_in_this_method": true, "net_moment_μB_per_formula_unit": 0.0}, "ground_state": {"method": "r²SCAN", "program": "dft", "energy_above_hull_meV_per_atom": 141}, "notes_on_the_results": {"notes": ["No moments survive from a start with parallel spins.", "Without spin–orbit coupling, a narrow gap in r²SCAN of a compound of Sb, Te, Hg or Tl can be too wide as well as too narrow."]}}